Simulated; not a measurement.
{"formula": "CaLa4Te5", "space_group": "I4/mmm", "property": "band gap", "method": {"name": "HSE06, without phonons or spin–orbit coupling", "program": "dft", "known_error": "In our tests HSE06 closed several narrow gaps, of up to 0.3 eV, and an optical one of 0.75 eV. A zero can also be false where the real crystal has a lower symmetry."}, "notes": ["The calculation keeps the crystal's symmetry, so it could miss a gap that needs orbitals or charges to order, or atoms to pair."], "values": {"band_gap_eV": 0.0, "band_gap_with_spin_orbit_eV": null}, "structure": {"cell": {"a": 4.549, "c": 32.275}, "sites": [["Ca", "2a", 0, 0, 0], ["La", "4e", 0, 0, 0.1985], ["La", "4e", 0, 0, 0.3986], ["Te", "2b", 0, 0, 0.5], ["Te", "4e", 0, 0, 0.0972], ["Te", "4e", 0, 0, 0.2989]], "relaxed_in": "r²SCAN+rVV10", "starting_structure": "a calculated one from the Alexandria database"}, "ground_state": {"method": "r²SCAN+rVV10", "program": "dft", "energy_above_hull_meV_per_atom": 14, "band_gap_eV": 0.0, "band_gap_with_spin_orbit_eV": 0.0, "magnetic_order": "none"}, "notes_on_the_results": {"notes": ["HSE06 with spin–orbit coupling wasn't run, since so plain a metal would have no gap with it either."]}, "run_times": {"this_property": ["HSE06 single point with band energies (10 atoms, 49 k-points, bands at 10 k-points): 33 s on 16 vCPUs (AMD EPYC)."]}}